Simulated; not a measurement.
{"formula": "La4Cu6MnS10", "space_group": "P-1", "property": "relaxed structure and ground state", "method": {"name": "r²SCAN0", "program": "dft", "in_general": "The crystal is relaxed with density functional theory in a plane-wave PAW code, using r²SCAN0, a hybrid of r²SCAN with a quarter of exact exchange, with spin. DFT starts from a learned potential's guess (PET-MAD or PET-OMat) where that lies near the starting structure, and from the starting structure too where the guess goes far. A few collinear magnetic orders are tried wherever a moment survives, and the relaxation keeps the starting symmetry unless such an order lowers it. All this is at 0 K, for perfectly ordered crystals, without zero-point energy, spin–orbit coupling, a Hubbard U or long-range dispersion forces. Here r²SCAN relaxes each crystal first and searches its magnetic orders. r²SCAN0 then relaxes it again on a coarser k-mesh, and its energy is corrected to the usual mesh by the change that r²SCAN shows between the two. In HSE06, where we tested it, that leaves an error of about 2 meV per atom in an insulator, and up to 20 in a metal. Where both functionals give a crystal no moments and a gap of over 0.15 eV, and r²SCAN shows that the coarser mesh displaces its structure, that is corrected in the same way."}, "values": {"volume_Å3_per_atom": 19.48, "density_g_per_cm3": 5.33, "formation_energy_eV_per_atom": -1.603, "band_gap_eV": 3.44, "least_direct_gap_eV": 3.44, "magnetic_order": "antiferromagnetic", "net_spin_moment_μB_per_formula_unit": 0.0, "largest_atomic_spin_moment_μB": 4.5}, "structure": {"cell": {"a": 6.638, "b": 7.312, "c": 8.806, "alpha": 83.56, "beta": 74.5, "gamma": 89.98}, "sites": [["La", "2i", 0.2223, 0.4264, 0.6723], ["La", "2i", 0.4403, 0.0906, 0.2531], ["Cu", "2i", 0.0615, 0.8395, 0.5532], ["Cu", "2i", 0.1638, 0.4011, 0.0729], ["Cu", "2i", 0.2821, 0.6982, 0.158], ["Mn", "1a", 0, 0, 0], ["S", "2i", 0.0312, 0.9125, 0.2836], ["S", "2i", 0.1794, 0.4069, 0.3326], ["S", "2i", 0.1862, 0.6911, 0.9172], ["S", "2i", 0.3683, 0.2016, 0.9251], ["S", "2i", 0.4147, 0.7695, 0.4989]], "relaxed_in": "r²SCAN0", "starting_structure": "a measured one from the Crystallography Open Database", "before_relaxation": {"space_group": "P-1", "cell": {"a": 6.608, "b": 7.325, "c": 8.784, "alpha": 83.46, "beta": 74.4, "gamma": 90}, "sites": [["La", "2i", 0.2226, 0.4264, 0.6741], ["La", "2i", 0.4391, 0.0902, 0.2543], ["Cu", "2i", 0.0617, 0.8378, 0.5549], ["Cu", "2i", 0.1653, 0.4006, 0.0739], ["Cu", "2i", 0.2822, 0.6996, 0.1607], ["Mn", "1a", 0, 0, 0], ["S", "2i", 0.028, 0.9134, 0.2838], ["S", "2i", 0.182, 0.4085, 0.3344], ["S", "2i", 0.1878, 0.6903, 0.9166], ["S", "2i", 0.3669, 0.199, 0.9267], ["S", "2i", 0.4161, 0.7692, 0.4976]]}}, "measured": ["Measured at an unlisted temperature: a = 6.608 Å, b = 7.325 Å, c = 8.784 Å, α = 83.46°, β = 74.40° and γ = 90.00° (Ijjaali et al., Journal of Solid State Chemistry 172, 127, 2003; COD 1531571). The relaxed volume is 0.6% larger. In the measured cell, the relaxed fractional coordinates put every atom within 0.03 Å of its measured place."], "notes_on_the_results": {"notes": ["Relaxed La₄Cu₆MnS₁₀: space group P-1, 21 atoms in the primitive cell, 19.48 Å³ per atom, 5.33 g/cm³", "Neighbours: La1 has 7 S at 2.89 to 3.10 Å and 4 Cu at 3.28 to 3.43 Å [1 more S at 3.90 Å]. La2 has 7 S at 2.89 to 3.07 Å and 4 Cu at 3.32 to 3.47 Å. Cu1 has 4 S at 2.33 to 2.44 Å, 1 Cu at 2.64 Å and 3 La (1 at 3.35, 1 at 3.38 and 1 at 3.47 Å) [CuS₄ tetrahedron, angles 100 to 116°]. Cu2 has 4 S at 2.27 to 2.40 Å, 1 Cu at 2.56 Å, 3 La (1 at 3.28 and 2 at 3.43 Å) and 1 Mn at 3.32 Å [CuS₄ tetrahedron, angles 99 to 118°; 1 more Cu at 3.09 Å]. Cu3 has 4 S at 2.33 to 2.46 Å, 1 Cu at 2.56 Å, 1 Mn at 3.32 Å and 2 La at 3.32 and 3.36 Å [CuS₄ tetrahedron, angles 100 to 120°]. Mn has 6 S (2 at 2.57, 2 at 2.66 and 2 at 2.74 Å) [MnS₆ octahedron, angles 86 to 94°]. S1 has 3 Cu (2 at 2.42 and 1 at 2.44 Å), 1 Mn at 2.57 Å and 2 La at 2.93 and 2.95 Å. S2 has 3 Cu (1 at 2.32, 1 at 2.36 and 1 at 2.46 Å) and 3 La (1 at 2.92, 1 at 2.94 and 1 at 3.10 Å). S3 has 3 Cu (1 at 2.37, 1 at 2.38 and 1 at 2.40 Å), 1 Mn at 2.66 Å and 2 La at 2.90 and 3.02 Å. S4 has 2 Cu at 2.27 and 2.33 Å (112° apart), 1 Mn at 2.74 Å and 3 La (1 at 2.89, 1 at 2.99 and 1 at 3.07 Å). S5 has 1 Cu at 2.33 Å and 4 La (2 at 2.89, 1 at 2.95 and 1 at 2.98 Å). The shortest La–Mn distance is 3.89 Å.", "Formation energy: −1.603 eV per atom, from double hcp La (space group P6_3/mmc), fcc Cu (space group Fm-3m), antiferromagnetic δ-Mn (space group Im-3m, not its usual form) and orthorhombic S₈ (space group Fddd).", "Magnetism: undecided, since r²SCAN0 can't rank its best parallel and opposed orders. The results here are for the one that is antiferromagnetic, with no net moment. Spins are opposed in all of the Mn–Mn pairs at 6.64 Å and in none at 7.31 Å. The spins form alternating (101) layers, 5.9 Å apart. The moments within atomic spheres, whose radii are about 0.4 of each atom's shortest bond and so grow with it, are Mn ±4.50 μB. With these spins parallel, the net moment is 5.00 μB per formula unit, which counts the spin outside the spheres too. r²SCAN searched the magnetic orders from eight collinear starts, and its best with opposed spins was then relaxed in r²SCAN0 too. In r²SCAN0 that lies within 0.1 meV per Mn of parallel spins, which is too little to rank them. The order that can't be ranked against this one has a net moment. In r²SCAN itself, the best order with opposed spins lies 2.5 meV per Mn below parallel spins.", "r²SCAN had relaxed the crystal to 19.37 Å³ per atom.", "Band gap (r²SCAN0): 3.44 eV, direct. That is in the zone of the magnetic cell, which is twice as large as the crystal's primitive cell and folds its bands. On this structure r²SCAN's gap is 1.76 eV, and direct."]}, "run_times": {"this_calculation": ["The learned potential PET-OMat, first guess at the structure, which DFT may not use (21 atoms): 13 s on 4 vCPUs (AMD EPYC).", "r²SCAN single point, 18 runs (spin-polarised): from 6 s (21 atoms, 18 k-points, light settings) to 67 s (42 atoms, 60 k-points) on 16 vCPUs, summing to 6.8 min.", "r²SCAN single point, 2 runs (21 atoms, spin-polarised): 12 s (8 k-points) and 21 s (16 k-points, light settings) on 4 vCPUs (AMD EPYC).", "r²SCAN relaxation (21 atoms, 30 k-points, spin-polarised, 6 steps): 20 s on 16 vCPUs (AMD EPYC).", "r²SCAN0 single point (42 atoms, 4 k-points, spin-polarised): 58 s on 32 vCPUs (AMD EPYC).", "r²SCAN0 single point (21 atoms, 8 k-points, spin-polarised): 43 s on 16 vCPUs (AMD EPYC).", "PBEsol+U single point, 2 runs (spin-polarised): 11 s (21 atoms, 8 k-points) and 16 s (42 atoms, 4 k-points) on 4 vCPUs (AMD EPYC).", "r²SCAN0 single point (42 atoms, 4 k-points, spin-polarised): 12 min on 32 vCPUs (Intel Xeon).", "r²SCAN0 single point (21 atoms, 8 k-points, spin-polarised): 3.9 min on 16 vCPUs (AMD EPYC).", "r²SCAN0 relaxation (42 atoms, 4 k-points, spin-polarised, 5 steps): 1.7 min on 32 vCPUs (Intel Xeon).", "r²SCAN0 relaxation (21 atoms, 8 k-points, spin-polarised, 5 steps): 1.7 min on 16 vCPUs (AMD EPYC).", "r²SCAN single point with band energies, 2 runs (42 atoms, 60 k-points, spin-polarised): 2.2 min (bands at 7 k-points) and 2.6 min (bands at 82 k-points) on 16 vCPUs (AMD EPYC).", "r²SCAN0 single point with band energies (42 atoms, 8 k-points, bands at 3 k-points, spin-polarised): 1.9 min on 32 vCPUs (AMD EPYC).", "Together these used 14 vCPU-hours."]}}